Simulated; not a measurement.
{"property": "adsorption energy", "adsorbate": "PH3", "adsorbate_name": "phosphine", "adsorbate_formula": "H3P", "surface": "bare TaC(100)", "series": ["Adsorption of the hydrides of Si, P, S and Cl on bare TaC(100), changing the element", "Adsorption of PH3 on the bare (100) faces of cubic nitrides and carbides, changing the compound"], "definition": "The energy of the slab with one adsorbate, less those of the relaxed clean slab and the free adsorbate, so that a negative one means binding. It has no zero-point, thermal or spin–orbit term.", "method": "Plane-wave PAW DFT, with a dipole correction and Gaussian smearing of 0.2 eV, extrapolated to none. r²SCAN+rVV10 relaxed the slabs at a cutoff of 570 eV with a shifted 3×3 mesh, and their energies are single points with a shifted 4×4 mesh. rev-vdW-DF2, vdW-DF2 and RPBE each relaxed the lowest structure and its references again, with no search of its own (so a looser form may be lower in it) and with the slab scaled to its own lattice, at 510 eV (570 for vdW-DF2). The free adsorbate is in a box, at Γ with 0.01 eV of smearing. The DFT code's cutoffs are the middle of a smooth edge, and its single points have its search for lower electronic states. The slab's runs have no spin.", "slab": "The slab was cut from the bulk crystal, with 4 atomic layers. The lowest 2 are held at the bulk's places. Its cell has 52 Ta and 52 C, and one adsorbate on one side, which is 0.78 per nm².", "search": "The learned potential PET-MAD with D3 and another learned potential proposed poses from 208 starts and 48 further moves. DFT took a few steps in 10 trials, and went on to relax 4. The search was for the whole molecule, and didn't look for its reactions, whose products may lie much lower. Starts were put in contact, so a barrier may lie between the gas and a structure here.", "known_errors": "Against 5 measured energies of small molecules on RuO₂, IrO₂ and TiN, r²SCAN+rVV10 failed our check. It missed them by 0.47 eV on average (41% of their mean), mostly binding too strongly. The other methods' errors in the energies were 31% in rev-vdW-DF2, 17% in vdW-DF2 and 36% in RPBE. None of those adsorbates had P. Against the RPA on its own structures, on Cu, Ru, Mo and TiN, r²SCAN+rVV10 bound molecules more strongly by 0.42 eV on average (44%, in 38 cases), and atoms and radicals by 0.45 eV (12%, in 17). rev-vdW-DF2 did so by 21% and 13%. In 70 random cases, two searches that were at least as thorough as this one differed by over 0.05 eV in five (by up to 1.2 eV, or about 50%), and in a sixth only one of them found a minimum with the molecule whole. So a lower structure is missed in a few per cent or more. In 25 cases, 1.3 to 2 times the area moved the energy by 0.02 eV on average (1%), and 0.19 at most. On ten metallic faces two more held layers moved CO's and O's energies by 0.06 eV on average (2%), and by 0.13 at most.", "adsorption_energy_eV": {"r²SCAN+rVV10": -1.04, "rev-vdW-DF2": -0.96, "vdW-DF2": -0.69, "RPBE": -0.45}, "agreement": "The 4 functionals agree on the sign. They span 0.59 eV, or 57% of r²SCAN+rVV10's value.", "log10_of_the_desorption_rate_per_s": {"about": "Only an estimate, which takes the binding energy for the barrier. Its prefactor of 1e15 per second is assumed, and could be off by two or three powers of ten. Each 0.1 eV of error in the energy is about another, and r²SCAN+rVV10 mostly binds too strongly, so the true rate is probably higher, and may lie outside the range. A reaction may come first.", "150 °C": {"r²SCAN+rVV10": 3, "range_over_the_functionals": [3, 10]}, "300 °C": {"r²SCAN+rVV10": 6, "range_over_the_functionals": [6, 11]}}, "in_r²SCAN+rVV10": {"geometry": {"about": "A bond here is a distance within 0.4 Å of the sum of two covalent radii, or 0.3 Å with H.", "binding": "Its P is bonded to 1 Ta of the surface.", "bonds_to_the_surface": {"adsorbate P (which had bonds to 3 H) to surface Ta (which had 5 C among its neighbours)": {"ang": [2.61], "bond_index_ICOBI": [0.49]}}, "height_of_its_lowest_P_over_the_outermost_C_and_Ta_ang": 2.59, "its_most_changed_bonds_free_and_adsorbed_ang": {"P–H": [[1.419, 1.413], [1.419, 1.413], [1.419, 1.413]]}, "angles_free_and_adsorbed_deg": {"at its bonded P": [[92.8, 92.8, 92.8], [97.8, 97.8, 97.8]]}, "largest_move_in_the_slab_but_for_H_ang": {"Ta": 0.07}, "shortest_distance_to_its_periodic_images_ang": 9.23}, "parts_of_the_energy_eV": {"straining_the_slab": 0.13, "straining_the_adsorbate": 0.04, "joining_the_two_in_those_shapes": -1.21}, "rVV10's_term_within_the_whole_eV": -0.22, "bader_charges_e": {"net_on_the_adsorbate's_atoms": 0.02, "at_its_closest_bonds_before_and_after": {"adsorbate P (which had bonds to 3 H)": [1.52, 1.55], "surface Ta (which had 5 C among its neighbours)": [1.98, 1.95]}}, "dipole_of_the_free_adsorbate_debye": 0.64, "work_function_clean_and_covered_eV": [3.62, 3.21], "d_band_centre_of_the_clean_site_from_the_fermi_level_eV": {"Ta": 0.38}, "vibrations": {"about": "Harmonic and unscaled. The slab is fixed but for atoms bonded to the adsorbate (unless 6.5 or more times as heavy as their partner), so some modes are partly the slab's. The zero-point change is with all of it fixed. The adsorbed list has only modes with over 12% of their kinetic energy on the adsorbate. Modes against the surface are rough, and those under 100 cm⁻¹ aren't listed.", "free_per_cm": [2404, 2403, 2392, 1132, 1132, 1000], "adsorbed_per_cm": [2418, 2418, 2408, 1103, 1103, 989, 448, 446, 238, 151], "change_of_zero_point_energy_on_adsorption_eV": 0.08}, "other_relaxed_structures": [{"binding": "Its H is near enough to the surface's Ta for a long or partial bond.", "closest_bonds": ["adsorbate H (which had bonds to 1 P) to surface Ta (which had 5 C among its neighbours), 2.42 Å"], "energy_from_the_same_zero_eV": -0.36}], "structure": {"about": "In Å, from the slab's nearest atom, with z along the outward normal.", "cell_ang": [[11.354, 0.0, 0.0], [0.0, 11.354, 0.0], [0.0, 0.0, 24.0]], "adsorbate": ["P 0.02 0.02 2.61", "H 0.72 -0.99 3.31", "H 0.58 1.13 3.28", "H -1.19 -0.05 3.33"], "nearest_atoms_of_the_slab": ["Ta 0.00 0.00 0.00", "C 2.20 0.44 0.12", "C -0.44 2.20 0.11", "C 0.44 -2.20 0.11", "C -2.20 -0.44 0.11", "Ta 1.76 2.63 -0.07", "Ta 2.63 -1.76 -0.07", "Ta -2.63 1.76 -0.07", "Ta -1.76 -2.63 -0.07", "Ta -4.36 -0.87 -0.07"]}}, "as_the_other_functionals_relaxed_it": {"rev-vdW-DF2": {"lattice_longer_by_percent": 0.2, "bond_from_its_P_to_Ta_ang": 2.62}, "vdW-DF2": {"lattice_longer_by_percent": 2.3, "bond_from_its_P_to_Ta_ang": 2.71}, "RPBE": {"lattice_longer_by_percent": 0.9, "bond_from_its_P_to_Ta_ang": 2.67}}, "orbital_levels_from_the_vacuum_eV": {"about": "An empty level within 1.2 eV of the vacuum is left out.", "r²SCAN+rVV10": {"free_adsorbate": {"highest_filled": -6.95}}}, "runs_below": "They are those on the slab with its adsorbate, and any that ran out of memory. The references' had like inputs, and are left out with their warnings. The first steps were stopped after six on purpose, which the DFT code can call a failure.", "run_times": ["run in the DFT code that needed more memory, 11 runs: 269 to 785 s each on 8 vCPUs (AMD EPYC, Intel Xeon).", "relaxations with a learned potential, and not DFT (108 atoms): 17 s on one shared H100.", "search for poses with the learned potential PET-MAD-S 1.6.0 and D3 (108 atoms): 765 s on 16 vCPUs (AMD EPYC).", "r²SCAN+rVV10 first steps from several poses in the DFT code, 3 runs (108 atoms): 761 to 1,875 s each on 16 vCPUs (AMD EPYC, Intel Xeon).", "r²SCAN+rVV10 relaxation, 2 runs (108 atoms): 394 to 924 s each on 16 vCPUs (AMD EPYC, Intel Xeon).", "r²SCAN+rVV10 forces at displaced structures, for vibrations, in the DFT code (108 atoms): 8,355 s on 16 vCPUs (Intel Xeon).", "run in the DFT code that needed more memory, 2 runs: 706 to 1,338 s each on 16 vCPUs (AMD EPYC, Intel Xeon).", "r²SCAN+rVV10 single point (108 atoms): 722 s on 32 vCPUs (AMD EPYC).", "r²SCAN+rVV10 single point (108 atoms): 560 s on 16 vCPUs (AMD EPYC).", "rev-vdW-DF2 relaxation (108 atoms): 1,679 s on 16 vCPUs (Intel Xeon).", "rev-vdW-DF2 single point (108 atoms): 283 s on 16 vCPUs (AMD EPYC).", "vdW-DF2 relaxation (108 atoms): 423 s on 16 vCPUs (AMD EPYC).", "vdW-DF2 single point (108 atoms): 343 s on 16 vCPUs (Intel Xeon).", "RPBE relaxation (108 atoms): 728 s on 8 vCPUs (Intel Xeon).", "RPBE single point (108 atoms): 148 s on 16 vCPUs (AMD EPYC)."]}